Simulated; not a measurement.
{"formula": "La3Zn2In", "space_group": "P4/mmm", "property": "relaxed structure and formation energy", "method": {"name": "r²SCAN", "program": "dft", "known_error": "On alloys and other crystals with few anions or none in our tests, it missed measured formation enthalpies by 0.05 eV per atom and volumes by 1.5% on average. Its competing phases and elements may have used any of our builds. Put on one zero, their energies agreed within 0.13 meV per atom in nine of ten, but about one magnetic run in fifty ended in another state."}, "notes": ["A learned potential took the relaxation's first steps, and DFT finished it. No distortion of lower symmetry was looked for, except any that an order of spins or orbitals brings, so the crystal may be unstable against one.", "The hull is built from a list of measured and predicted phases of these elements, in the same method. Most of those were relaxed by a learned potential and then loosely by DFT, which in a few left the potential's cell as it was.", "The states at the Fermi level are averaged over about 0.1 eV.", "A label such as La1 counts that element's sites, in the structure's order.", "The formation energy is relative to double hcp La, hcp Zn and tetragonal In.", "Our list of phases has no other structure of this formula, so none was compared."], "caution": "Some of these results are doubtful; see the notes after them.", "values": {"formation_energy_eV_per_atom": -0.429, "energy_above_hull_meV_per_atom": 21, "cohesive_energy_eV_per_atom": 3.28, "band_gap_eV": 0.0, "states_at_fermi_level_per_eV_per_atom": 0.88, "unenhanced_sommerfeld_coefficient_mJ_per_K2_per_mol_of_atoms": 2.07, "density_g_per_cm3": 6.56, "volume_Å3_per_atom": 27.93, "magnetic_order": "ferromagnetic", "kind_of_order_is_decided_in_this_method": false, "net_moment_μB_per_formula_unit": 0.25, "dimensions_of_bonding": 3, "is_polar": false, "nearest_neighbours_Å": {"La–Zn": 3.23, "La–In": 3.44}, "neighbours": {"La1": "8 Zn at 3.23 Å and 6 La (2 at 3.71 and 4 at 3.77 Å)", "La2": "4 Zn at 3.27 Å, 4 In at 3.44 Å and 5 La (1 at 3.71 and 4 at 3.77 Å)", "Zn": "8 La (4 at 3.23 and 4 at 3.27 Å)", "In": "8 La at 3.44 Å"}, "shortest_distances_of_other_pairs_Å": {"Zn–Zn": 3.63, "In–In": 3.77}, "lowest_mixture_of_other_formulas": [{"formula": "La5In3", "space_group": "I4/mcm", "share_of_atoms": 0.444, "formation_energy_eV_per_atom": -0.547, "structure_is_by_analogy": true}, {"formula": "LaZn2", "space_group": "Imma", "share_of_atoms": 0.333, "formation_energy_eV_per_atom": -0.4, "structure_is_from": "the Materials Project"}, {"formula": "LaZn", "space_group": "Pm-3m", "share_of_atoms": 0.222, "formation_energy_eV_per_atom": -0.329, "structure_is_from": "the Materials Project"}], "energy_above_that_mixture_meV_per_atom": 21}, "structure": {"cell": {"a": 3.771, "c": 11.781}, "sites": [["La", "1a", 0, 0, 0], ["La", "2g", 0, 0, 0.3149], ["Zn", "2h", 0.5, 0.5, 0.1542], ["In", "1d", 0.5, 0.5, 0.5]], "relaxed_in": "r²SCAN", "before_relaxation": {"source": "a calculated one from the Alexandria database", "space_group": "P4/mmm", "cell": {"a": 3.774, "c": 11.801}, "sites": [["La", "1a", 0, 0, 0], ["La", "2g", 0, 0, 0.316], ["Zn", "2h", 0.5, 0.5, 0.155], ["In", "1d", 0.5, 0.5, 0.5]]}}, "notes_on_the_results": {"notes": ["The relaxed crystal is itself among the listed phases, one from Alexandria.", "The magnetic order is undecided, since the lowest states are too close to rank with confidence. DFT often gives a metal weak moments that the real one lacks, so this one's may not be real."]}, "run_times": {"relaxation_and_ground_state": ["The learned potential PET-MAD, first guess at the structure, which DFT may not use (6 atoms): 18 s on 4 vCPUs (AMD EPYC).", "r²SCAN single point, 13 runs: from 11 s (6 atoms, 256 k-points, light settings) to 35 s (6 atoms, 486 k-points, spin-polarised) on 4 vCPUs (AMD EPYC), summing to 4.2 min.", "r²SCAN single point (12 atoms, 128 k-points, spin-polarised, light settings): 10 s on 16 vCPUs (AMD EPYC).", "r²SCAN relaxation (6 atoms, 256 k-points, 5 steps): 20 s on 4 vCPUs (AMD EPYC).", "r²SCAN single point with band energies (6 atoms, 486 k-points, bands at 126 k-points, spin-polarised): 16 s on 16 vCPUs (AMD EPYC).", "Together these used 26 vCPU-minutes."]}}